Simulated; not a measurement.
{"formula": "La2AuP2O", "space_group": "C2/m", "property": "Seebeck coefficient against doping and temperature", "of": {"carriers": "electrons"}, "method": {"name": "Boltzmann equation at a constant relaxation time, on r²SCAN's bands with spin–orbit coupling", "program": "The DFT code and BoltzTraP2 26.3.1", "known_error": "In our tests on six undoped semimetals at 300 K, it had the wrong sign in four, and missed the measured coefficients by 9 to 177 μV/K. In later tests with the DFT code on ScAs and WSi₂, whose bands overlap by over 1 eV, it had the right signs, and missed their small coefficients by up to 7 μV/K. In our tests on 18 doped crystals with gaps under 1 eV in r²SCAN, it missed 76 measured coefficients by 24 μV/K in the median, and nine in ten by under 100."}, "notes": ["BoltzTraP2 interpolated the bands from 671 k-points that symmetry leaves distinct, and misses further points near the edges by about 1 meV.", "Each mass is that of one parabolic band with as many electrons and the same conductivity or Seebeck coefficient. Those are of the electrons alone, and count the undoped crystal's own among them.", "The values without an axis are for grains of all orientations side by side. In so low a symmetry the axes are the conductivity's principal ones, which are found anew at each doping and temperature.", "While one sign of carrier conducts, the coefficient depends on how the relaxation time changes with energy, and not on its length. The second set of values has scattering in proportion to the density of states, which in doped crystals missed measurements by more, nearly always falling short, and sometimes had the wrong sign.", "The highest power factor is sought among the dopings of 10¹⁷ to 10²¹ per cm³ that give the coefficient the carriers' own sign, and leave the Fermi level within 0.5 eV of the gap.", "Doping only moves the Fermi level in the static crystal's bands, which is crude at 10²¹ per cm³. Phonon drag and polarons are left out, and whether the crystal can be so doped or so heated isn't calculated."], "caution": "Some of these results are doubtful; see the notes after them.", "structure": {"cell": {"a": 15.456, "b": 4.281, "c": 10.099, "beta": 130.46}, "sites": [["La", "4i", 0.1323, 0, 0.4522], ["La", "4i", 0.174, 0, 0.1147], ["Au", "4i", 0.413, 0, 0.2023], ["P", "4i", 0.1456, 0, 0.7674], ["P", "4i", 0.4537, 0, 0.8585], ["O", "4i", 0.2767, 0, 0.4243]], "relaxed_in": "r²SCAN", "starting_structure": "a calculated one from the Materials Project"}, "values": {"net_doping_per_cm3": [1e+18, 1e+19, 1e+20, 1e+21], "seebeck_coefficient_microvolt_per_K": {"300 K": [-60, -107, -130, -35], "600 K": [-32, -46, -129, -68], "900 K": [-17, -23, -77, -89]}, "seebeck_coefficient_with_scattering_by_density_of_states_microvolt_per_K": {"300 K": [9, -23, -66, -12], "600 K": [52, 44, -20, -21], "900 K": [69, 67, 39, -24]}, "seebeck_coefficient_by_axis_microvolt_per_K": {"best conducting": {"300 K": [-148, -169, -123, -27], "600 K": [89, -125, -153, -55], "900 K": [85, 81, -128, -77]}, "second": {"300 K": [97, 44, -141, -43], "600 K": [-115, 77, -53, -76], "900 K": [-93, -97, 26, -90]}, "third": {"300 K": [-184, -200, -148, -47], "600 K": [-203, -205, -197, -89], "900 K": [-216, -216, -210, -115]}}, "conductivity_over_relaxation_time_1e18_per_ohm_m_s": {"300 K": [2.0, 2.2, 7.3, 42], "600 K": [5.9, 6.0, 8.2, 39], "900 K": [10, 10, 11, 35]}, "conductivity_over_relaxation_time_by_axis_1e18_per_ohm_m_s": {"best conducting": {"300 K": [3.1, 3.7, 14, 63], "600 K": [8.1, 8.2, 13, 58], "900 K": [16, 15, 16, 52]}, "second": {"300 K": [2.2, 2.0, 4.6, 39], "600 K": [7.9, 7.8, 7.5, 35], "900 K": [13, 13, 14, 32]}, "third": {"300 K": [0.63, 0.77, 3.4, 24], "600 K": [1.9, 2.0, 3.7, 23], "900 K": [3.2, 3.3, 4.7, 22]}}, "undoped_seebeck_coefficient_microvolt_per_K": {"300 K": -54, "600 K": -31, "900 K": -16}, "undoped_seebeck_coefficient_with_scattering_by_density_of_states_microvolt_per_K": {"300 K": 12, "600 K": 52, "900 K": 69}, "undoped_seebeck_coefficient_by_axis_microvolt_per_K": {"best conducting": {"300 K": -145, "600 K": 90, "900 K": 86}, "second": {"300 K": 102, "600 K": -114, "900 K": -92}, "third": {"300 K": -182, "600 K": -203, "900 K": -216}}, "undoped_conductivity_over_relaxation_time_1e18_per_ohm_m_s": {"300 K": 2.0, "600 K": 5.9, "900 K": 10}, "undoped_conductivity_over_relaxation_time_by_axis_1e18_per_ohm_m_s": {"best conducting": {"300 K": 3.0, "600 K": 8.1, "900 K": 16}, "second": {"300 K": 2.3, "600 K": 7.8, "900 K": 13}, "third": {"300 K": 0.61, "600 K": 1.9, "900 K": 3.2}}, "undoped_carriers_of_each_sign_per_cm3": {"300 K": 1.4e+19, "600 K": 4.9e+19, "900 K": 1e+20}, "fermi_level_above_the_conduction_band_bottom_eV": {"300 K": [-0.01, 0.0, 0.06, 0.24], "600 K": [-0.03, -0.02, 0.03, 0.23], "900 K": [-0.05, -0.04, 0.0, 0.2]}, "conductivity_mass_in_electron_masses": {"300 K": [0.35, 0.35, 0.39, 0.67], "600 K": [0.46, 0.46, 0.49, 0.73], "900 K": [0.59, 0.59, 0.6, 0.82]}, "seebeck_mass_in_electron_masses": {"300 K": [1.1, 1.1, 1.2, 1.2], "600 K": [1.2, 1.2, 1.2, 1.2], "900 K": [1.2, 1.2, 1.2, 1.1]}, "highest_power_factor_over_relaxation_time_1e10_W_per_m_K2_s": {"300 K": 13, "600 K": 26, "900 K": 31}, "doping_at_that_power_factor_per_cm3": {"300 K": 1e+20, "600 K": 4e+20, "900 K": 6e+20}, "seebeck_coefficient_at_that_power_factor_microvolt_per_K": {"300 K": -118, "600 K": -119, "900 K": -110}, "gap_of_these_bands_eV": 0.02}, "ground_state": {"method": "r²SCAN", "program": "dft", "energy_above_hull_meV_per_atom": 0, "magnetic_order": "none"}, "notes_on_the_results": {"notes": ["The undoped crystal's own electrons and holes change the coefficient by 10 μV/K or more up to 10¹⁹ per cm³ at 300 K, up to 10²⁰ at 600 K and up to 10²⁰ at 900 K, and the second set's often at heavier doping and lower temperature too. Those values hang on the gap, and on giving electrons and holes the same relaxation time. r²SCAN usually makes a gap too narrow. HSE06 gives these bands a gap of 0.18 eV.", "The bands have a gap of 0.02 eV, against an overlap of 0.07 eV without spin–orbit coupling. A narrow gap or an overlap can change much with the method, and these results with it. r²SCAN puts empty f bands too low and filled ones too high, so these results would be unreliable if the narrow f bands of La lay near a band edge, which this calculation doesn't tell.", "Within 0.3 eV of their bottom, the conduction bands have minima at a point near k = (0.23, 0, −0.42) (2 valleys) and at a point near k = (0, 0.4, 0.5) (2 valleys, 0.02 eV higher). Here k is in the reciprocal axes of the conventional cell. Valleys with a barrier of under 15 meV between them count as one.", "If the real crystal has a gap, even HSE06 may leave it too narrow or closed, since the structure was relaxed without one, which can move the bonds that set it.", "The undoped values hang on the gap, and the coefficient above all on the assumption that electrons and holes have the same relaxation time. At 300, 600 and 900 K the two sets disagree even in its sign, so the bands alone don't settle it.", "The remaining notes are on the crystal's structure and ground state.", "The ground state's bands, in r²SCAN, touch or overlap only slightly, and that functional can close a real gap."]}, "run_times": {"this_property": ["r²SCAN+SOC single point with band energies, 4 runs (12 atoms, 192 k-points): from 43 s (bands at 50 k-points) to 2.2 min (bands at 262 k-points) on 16 vCPUs (AMD EPYC), summing to 6.2 min.", "BoltzTraP2, band interpolation and Boltzmann transport (12 atoms, 6 bands, 671 irreducible k-points): 23 s on 4 vCPUs (AMD EPYC).", "BoltzTraP2, band interpolation and search for valleys (12 atoms, 6 bands, 671 irreducible k-points): 13 s on 4 vCPUs (Intel Xeon).", "Together these used 1.7 vCPU-hours."]}}